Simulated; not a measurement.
{"formula": "AgNiAuF6", "space_group": "P-31c", "property": "relaxed structure and formation energy", "method": {"name": "r²SCAN+U (U = 2.4 eV on Ni)", "program": "dft", "known_error": "On oxides and halides with a U in our tests, it missed measured formation enthalpies by 0.03 eV per atom and volumes by 1% on average. Its competing phases and elements may have used any of our builds. Put on one zero, their energies agreed within 0.13 meV per atom in nine of ten, but about one magnetic run in fifty ended in another state."}, "notes": ["A learned potential took the relaxation's first steps, and DFT finished it. No distortion of lower symmetry was looked for, except any that an order of spins or orbitals brings, so the crystal may be unstable against one.", "The values with spin–orbit coupling rest on a further run, with no atom moved and the spins started along c. All the others leave it out.", "The hull is built from a list of measured and predicted phases of these elements, in the same method. Most of those were relaxed by a learned potential and then loosely by DFT, which in a few left the potential's cell as it was.", "The energies of the metals with a U, and of O₂, F₂ and Cl₂, each have a shift that is fitted to measured formation enthalpies.", "In our tests on fluorides of Cr and Co, the method favoured the metal's higher valence by about 0.2 eV per metal atom, which bears on the energy above the hull.", "The formation energy is relative to fcc Ag, Ni's fitted energy, fcc Au and F₂'s fitted energy.", "Our list of phases has no other structure of this formula, so none was compared.", "r²SCAN+U can choose the wrong magnetic order, or give one to a crystal that really has none."], "caution": "Some of these results are doubtful; see the notes after them.", "structure": {"cell": {"a": 5.483, "c": 9.838}, "sites": [["Ag", "2b", 0, 0, 0], ["Ni", "2c", "1/3", "2/3", 0.25], ["Au", "2d", "2/3", "1/3", 0.25], ["F", "12i", 0.0188, 0.3633, 0.1394]], "relaxed_in": "r²SCAN+U (U = 2.4 eV on Ni)", "before_relaxation": {"source": "a calculated one from the Alexandria database", "space_group": "P-31c", "cell": {"a": 5.594, "c": 9.749}, "sites": [["Ag", "2b", 0, 0, 0], ["Ni", "2c", "1/3", "2/3", 0.25], ["Au", "2d", "2/3", "1/3", 0.25], ["F", "12i", 0.0202, 0.3638, 0.138]]}}, "values": {"formation_energy_eV_per_atom": -1.477, "energy_above_hull_meV_per_atom": 162, "band_gap_eV": 0.63, "gap_is_direct": true, "least_direct_gap_eV": 0.63, "density_g_per_cm3": 6.19, "volume_Å3_per_atom": 14.23, "magnetic_order": "antiferromagnetic", "kind_of_order_is_decided_in_this_method": true, "net_moment_μB_per_formula_unit": 0.0, "formation_energy_with_spin_orbit_eV_per_atom": -1.485, "band_gap_with_spin_orbit_eV": 0.57, "dimensions_of_bonding": 3, "is_polar": false, "nearest_neighbours_Å": {"Ni–F": 2.01, "Au–F": 2.15, "Ag–F": 2.38}, "neighbours": {"Ag": "6 F at 2.38 Å [AgF₆ octahedron]", "Ni": "6 F at 2.01 Å [NiF₆ octahedron, angles 84 to 94°]", "Au": "6 F at 2.15 Å [AuF₆ octahedron, angles 78 to 97°]", "F": "1 Ni at 2.01 Å, 1 Au at 2.15 Å and 1 Ag at 2.38 Å"}, "shortest_distances_of_other_pairs_Å": {"Ni–Au": 3.17}, "lowest_mixture_of_other_formulas": [{"formula": "AgAuF4", "space_group": "I4/mcm", "share_of_atoms": 0.667, "formation_energy_eV_per_atom": -1.304, "structure_is_from": "the Materials Project"}, {"formula": "NiF2", "space_group": "P4_2/mnm", "share_of_atoms": 0.333, "formation_energy_eV_per_atom": -2.309, "structure_is_from": "the Materials Project"}], "energy_above_that_mixture_meV_per_atom": 162}, "notes_on_the_results": {"notes": ["Through its 6 F, Ag shares corners with 6 Ni and 6 Au. Through its 6 F, Ni shares edges with 3 Au, and corners with 6 Ag. Through its 6 F, Au shares edges with 3 Ni, and corners with 6 Ag.", "Occupations of the d shells' natural orbitals, out of 1 for each spin, with U = 2.4 eV on Ni: Ni, majority 1.00 × 5 and minority 1.00 × 3, 0.11 × 2.", "The band gap is direct, at a point near k = (0.33, 0.33, 0.29). Here k is in the reciprocal axes of the conventional cell.", "The crystal has moments on Au, which has no U, and in our tests on such compounds the gap in r²SCAN+U was typically a third of HSE06's."]}, "run_times": {"relaxation_and_ground_state": ["The learned potential PET-OMat, first guess at the structure, which DFT may not use (18 atoms): 10 s on 4 vCPUs (AMD EPYC).", "r²SCAN+U single point, 11 runs (18 atoms): from 10 s (75 k-points, light settings) to 24 s (75 k-points, spin-polarised, light settings) on 4 vCPUs (AMD EPYC), summing to 3.5 min.", "r²SCAN+U single point, 12 runs (spin-polarised): from 14 s (18 atoms, 192 k-points) to 33 s (36 atoms, 48 k-points, light settings) on 16 vCPUs, summing to 4.4 min.", "r²SCAN+U search for the lowest filling of the orbitals (18 atoms, 12 k-points, spin-polarised, light settings): 52 s on 4 vCPUs (AMD EPYC).", "r²SCAN+U relaxation (18 atoms, 75 k-points, spin-polarised, 6 steps): 17 s on 16 vCPUs (AMD EPYC).", "r²SCAN+U single point with band energies, 3 runs (18 atoms, 196 k-points, spin-polarised): from 29 s (bands at 41 k-points) to 39 s (bands at 74 k-points) on 16 vCPUs (AMD EPYC), summing to 98 s.", "r²SCAN+U single point with band energies (18 atoms, 48 k-points, bands at 12 k-points, spin-polarised): 34 s on 4 vCPUs (AMD EPYC).", "r²SCAN+U+SOC single point with band energies (18 atoms, 48 k-points, bands at 12 k-points): 34 s on 16 vCPUs (AMD EPYC).", "Together these used 2.2 vCPU-hours."]}}